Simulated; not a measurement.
{"formula": "Li3N", "space_group": "P6/mmm", "property": "the elastic constants, and the bulk, shear and Young's moduli", "method": {"name": "small strains, starting from the crystal as relaxed in r²SCAN+rVV10", "program": "our DFT code", "run_in": "r²SCAN+rVV10", "as_run": ["Our DFT code strained the relaxed crystal, in r²SCAN+rVV10."], "in_general": "The cell is strained slightly along each independent direction, its atoms are relaxed, and the elastic constants are read from the stresses, in the ground state's own method and magnetic order. The moduli are Hill's means for a dense polycrystal at 0 K. They say how a perfect crystal gives at first, and nothing of when it yields or breaks. Our DFT code, VASP or ABINIT gives the forces and stresses, and our own scripts fit the constants to them. Outside our DFT code they also relax the atoms, and they correct VASP's stress for its cutoff."}, "notes": ["Our DFT code strained the relaxed crystal, in r²SCAN+rVV10."], "caution": "Some of these results are doubtful; see the notes after them.", "values": {"bulk_modulus_in_GPa": null, "shear_modulus_in_GPa": null, "Young's_modulus_in_GPa": null}, "structure": {"cell": {"a": 3.604, "c": 3.849}, "sites": [["Li", "1a", 0, 0, 0], ["Li", "2d", "1/3", "2/3", 0.5], ["N", "1b", 0, 0, 0.5]], "relaxed_in": "r²SCAN+rVV10", "starting_structure": "a measured one from the Crystallography Open Database"}, "notes_on_the_results": {"notes": ["Stiffness: no reliable result. Two cells with opposite strains lie on average 0.04 meV per atom lower than they would if their stress were linear in the strain, so the stresses give no reliable elastic constants. That happens where the atoms are about to shift off their places, and any strain of that kind tips them.", "A linear fit to the stresses all the same gives, in GPa, C₁₁ = 123, C₁₂ = 29.0, C₁₃ = 6.3, C₃₃ = 154, C₄₄ = 16.1 (atoms relaxed under strains of about 1%, x along a and y in the plane of a and b). Hill's mean of those gives a bulk modulus of 53.6 GPa and a shear modulus of 33.7 GPa. These numbers may be far off, and don't count as results."]}, "run_times": {"this_calculation": ["Our DFT code, r²SCAN+rVV10 relaxation in a fixed cell for the elastic constants, 5 runs (4 atoms, 8×8×8 k-mesh): from 4 s (1 step) to 37 s (13 steps) on 4 vCPUs (Intel Xeon), summing to 86 s."]}}